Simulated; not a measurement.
{"formula": "C11H9F3N4O7S", "space_group": "P-1", "property": "Bader charges", "method": {"name": "r²SCAN+rVV10, with Bader's analysis of the density", "program": "our DFT code", "known_error": "In our tests on over 100 crystals, our DFT code's and VASP's mean charges of an element differed by 0.01 e in the median, and by about 0.3 e at most, in perchlorates, where our DFT code's match a calculation with all the electrons."}, "notes": ["Sites are numbered by element in the order of the structure's list, and are given only where an element's atoms differ by 0.05 e or more.", "A Bader charge is not an oxidation state: in a salt it's usually smaller, and in an alloy it also counts how the atoms share the space.", "Our own script averages the atoms' charges, and gives any maximum of the density on a bond between two like atoms of a non-metal or metalloid to those atoms.", "The remaining notes are on the crystal's structure and ground state.", "In a crystal of molecules, the gap in r²SCAN+rVV10 was typically 35 to 45% narrower than by G₀W₀ in our tests."], "values": {"mean_charges_e": {"C": 0.47, "H": 0.15, "O": -0.87, "N": -0.48, "S": 3.53, "F": -0.68}, "charges_of_unlike_sites_e": {"C1": 0.31, "C2": 1.13, "C3": 1.77, "C4": 0.44, "C5": 0.32, "C6": 0.05, "C7": 0.43, "C8": 0.09, "C9": 0.03, "C10": 0.25, "C11": 0.37, "H1": 0.11, "H2": 0.2, "H3": 0.08, "H4": 0.08, "H5": 0.14, "H6": 0.18, "H7": 0.15, "H8": 0.19, "H9": 0.19, "O1": -1.4, "O2": -1.41, "O3": -0.46, "O4": -0.48, "O5": -0.49, "O6": -1.41, "O7": -0.46, "N1": -1.33, "N2": -1.36, "N3": 0.4, "N4": 0.38}, "mean_basin_volumes_Å3": {"C": 9.1, "H": 5.6, "O": 16.8, "N": 8.8, "S": 4.7, "F": 15.4}}, "structure": {"cell": {"a": 7.867, "b": 8.287, "c": 11.464, "alpha": 76.16, "beta": 80.76, "gamma": 88.04}, "sites": [["C", "2i", 0.0316, 0.167, 0.3375], ["C", "2i", 0.1249, 0.1848, 0.1181], ["C", "2i", 0.1677, 0.7197, 0.3439], ["C", "2i", 0.2913, 0.2194, 0.9144], ["C", "2i", 0.2988, 0.36, 0.8182], ["C", "2i", 0.3119, 0.0624, 0.8912], ["C", "2i", 0.3205, 0.2563, 0.2145], ["C", "2i", 0.3306, 0.3452, 0.6991], ["C", "2i", 0.3352, 0.0445, 0.7727], ["C", "2i", 0.3453, 0.187, 0.6794], ["C", "2i", 0.3931, 0.2752, 0.0964], ["H", "2i", -0.0152, 0.2849, 0.3557], ["H", "2i", 0.0075, 0.1441, 0.097], ["H", "2i", 0.0747, 0.9059, 0.6728], ["H", "2i", 0.0966, 0.0976, 0.4108], ["H", "2i", 0.306, 0.9553, 0.9676], ["H", "2i", 0.3386, 0.4542, 0.6245], ["H", "2i", 0.3477, 0.923, 0.7527], ["H", "2i", 0.371, 0.2781, 0.2914], ["H", "2i", 0.4812, 0.6849, 0.9533], ["O", "2i", 0.0571, 0.5387, 0.2167], ["O", "2i", 0.0723, 0.8393, 0.1329], ["O", "2i", 0.2075, 0.5443, 0.9384], ["O", "2i", 0.326, 0.038, 0.5363], ["O", "2i", 0.3085, 0.6443, 0.7488], ["O", "2i", 0.3378, 0.6777, 0.1404], ["O", "2i", 0.4263, 0.2896, 0.4734], ["N", "2i", 0.1549, 0.1996, 0.2256], ["N", "2i", 0.2685, 0.2288, 0.0381], ["N", "2i", 0.2695, 0.528, 0.8373], ["N", "2i", 0.3684, 0.1703, 0.5537], ["S", "2i", 0.1576, 0.6898, 0.1904], ["F", "2i", 0.0093, 0.7412, 0.4029], ["F", "2i", 0.2381, 0.5881, 0.4114], ["F", "2i", 0.262, 0.8542, 0.3382]], "relaxed_in": "r²SCAN+rVV10", "starting_structure": "a measured one from the Crystallography Open Database"}, "ground_state": {"method": "r²SCAN+rVV10", "program": "our DFT code", "energy_above_hull_meV_per_atom": 438, "magnetic_order": "none"}, "notes_on_the_results": {"notes": ["The remaining notes are on the crystal's structure and ground state.", "Its volume ends 5% smaller than in the measured structure from which it began. The calculation leaves out thermal and zero-point expansion."]}, "run_times": {"this_property": ["Our DFT code, r²SCAN+rVV10 single point with Bader charges (70 atoms, 72 k-points): 2.3 min on 16 vCPUs (Intel Xeon)."]}}